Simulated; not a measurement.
{"formula": "Mn2Fe", "space_group": "Cmcm", "property": "relaxed structure and formation energy", "method": {"name": "r²SCAN", "program": "dft", "known_error": "On magnetic metals in our tests, it missed measured formation enthalpies by 0.08 eV per atom and volumes by 2% on average. Its competing phases and elements may have used any of our builds. Put on one zero, their energies agreed within 0.13 meV per atom in nine of ten, but about one magnetic run in fifty ended in another state."}, "notes": ["A learned potential took the relaxation's first steps, and DFT finished it. No distortion of lower symmetry was looked for, except any that an order of spins or orbitals brings, so the crystal may be unstable against one.", "The hull is built from a list of measured and predicted phases of these elements, in the same method. Most of those were relaxed by a learned potential and then loosely by DFT, which in a few left the potential's cell as it was.", "In our tests the cohesive energies of 22 transition metals missed by 0.4 eV per atom on average, and a compound carries its elements' errors in proportion.", "The states at the Fermi level are averaged over about 0.1 eV.", "A label such as Mn1 counts that element's sites, in the structure's order.", "The formation energy is relative to antiferromagnetic δ-Mn (lower in r²SCAN than its usual form) and ferromagnetic bcc Fe.", "r²SCAN puts the magnetic metals Cr, Fe and Co too low in energy beside many of their compounds, so one that has been made can seem unstable, most of all where that element is among its competing phases. In our tests, the formation energies of CoSb, Co₂P, Zr₂Co, HfCo₂, FeGe, FeSi and Cr₃Si lay about 0.1 to 0.2 eV per atom above measured ones, but those of Pt's alloys with Cr or Fe (CrPt₃, FePt, FePt₃ and Fe₃Pt) lay about as far below.", "r²SCAN can give a metal moments that are too large, or that the real one lacks, and can choose the wrong order.", "r²SCAN's large moments on Mn made several metals' volumes over 5% too large in our tests."], "values": {"formation_energy_eV_per_atom": 0.1, "energy_above_hull_meV_per_atom": 100, "cohesive_energy_eV_per_atom": 3.61, "band_gap_eV": 0.0, "states_at_fermi_level_per_eV_per_atom": 0.65, "unenhanced_sommerfeld_coefficient_mJ_per_K2_per_mol_of_atoms": 1.54, "density_g_per_cm3": 6.77, "volume_Å3_per_atom": 13.55, "magnetic_order": "ferrimagnetic", "kind_of_order_is_decided_in_this_method": true, "net_moment_μB_per_formula_unit": 2.45, "dimensions_of_bonding": 3, "is_polar": false, "nearest_neighbours_Å": {"Mn–Fe": 2.57, "Mn–Mn": 2.65}, "neighbours": {"Mn1": "10 Mn (4 at 2.65, 2 at 2.68 and 4 at 2.75 Å) and 2 Fe at 2.73 Å [anticuboctahedron]", "Mn2": "4 Fe (2 at 2.57 and 2 at 2.73 Å) and 8 Mn (4 at 2.65, 2 at 2.68 and 2 at 2.75 Å) [anticuboctahedron]", "Fe": "6 Mn (2 at 2.57 and 4 at 2.73 Å) and 6 Fe (4 at 2.61 and 2 at 2.68 Å) [anticuboctahedron]"}, "lowest_mixture_of_other_formulas": [{"formula": "Mn", "share_of_atoms": 0.667}, {"formula": "Fe", "share_of_atoms": 0.333}], "energy_above_that_mixture_meV_per_atom": 100}, "structure": {"cell": {"a": 2.682, "b": 13.938, "c": 4.349}, "sites": [["Mn", "4c", 0, 0.0603, 0.25], ["Mn", "4c", 0, 0.388, 0.25], ["Fe", "4c", 0, 0.7309, 0.25]], "relaxed_in": "r²SCAN", "before_relaxation": {"source": "a calculated one from the Alexandria database", "space_group": "Cmcm", "cell": {"a": 2.474, "b": 12.93, "c": 3.95}, "sites": [["Mn", "4c", 0, 0.0549, 0.25], ["Mn", "4c", 0, 0.3866, 0.25], ["Fe", "4c", 0, 0.7226, 0.25]]}}, "notes_on_the_results": {"notes": ["Another structure of this formula, one from Alexandria in space group I4/mmm, lies 50 meV per atom below the crystal. That structure has a formation energy of 0.050 eV per atom and 13.0 Å³ per atom, and is listed with 6 atoms in its primitive cell. On its own mesh of k-points, that structure's gap is zero in r²SCAN."]}, "run_times": {"relaxation_and_ground_state": ["The learned potential PET-OMat, first guess at the structure, which DFT may not use (6 atoms): 8 s on 4 vCPUs (Intel Xeon).", "r²SCAN single point (6 atoms, 162 k-points, spin-polarised): 2.1 min on 4 vCPUs (AMD EPYC).", "r²SCAN single point (6 atoms, 864 k-points, spin-polarised, light settings): 1.9 min on 16 vCPUs (Intel Xeon).", "r²SCAN relaxation, 6 runs (spin-polarised): from 11 s (6 atoms, 450 k-points, 5 steps) to 54 s (12 atoms, 240 k-points, 19 steps) on 16 vCPUs (AMD EPYC), summing to 2.3 min.", "r²SCAN single point, 26 runs (6 atoms, spin-polarised): from 13 s (560 k-points, light settings) to 39 s (864 k-points, light settings) on 4 vCPUs (AMD EPYC), summing to 9.0 min.", "r²SCAN single point, 27 runs (12 atoms, spin-polarised): from 8 s (280 k-points, light settings) to 31 s (560 k-points) on 16 vCPUs, summing to 5.5 min.", "r²SCAN single point, with its SCF unconverged (6 atoms, 864 k-points, spin-polarised, light settings): 3.5 min on 4 vCPUs (AMD EPYC).", "r²SCAN single point with band energies (6 atoms, 1,120 k-points, bands at 415 k-points, spin-polarised): 18 s on 16 vCPUs (AMD EPYC).", "Together these used 3.6 vCPU-hours."]}}